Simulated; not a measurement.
{"formula": "Mg2Hg2OF6", "space_group": "Fd-3m", "property": "electric field gradients and quadrupole couplings", "method": {"name": "r²SCAN", "program": "dft", "known_error": "These runs use's own PAW data, which differ from the ground state's."}, "notes": ["The gradients are for atoms at rest. Vzz is the tensor's principal value of largest size. A coupling is the size of eQVzz/h, for the isotope's tabulated quadrupole moment Q (Stone, IAEA, INDC(NDS)-0833, 2021).", "Spin–orbit coupling is left out, which can move the gradients at and beside Hg. In our tests it moved some heavy elements' by next to nothing, and Bi's in Bi₂Se₃ by over half.", "We haven't compared a gradient at Hg with measurement, so the known error doesn't cover it.", "The remaining notes are on the crystal's structure and ground state.", "The gap of a halide in r²SCAN is typically 25 to 35% too narrow, by our tests.", "With spin–orbit coupling a gap in r²SCAN is usually too narrow, so it needn't be nearer the real one than the gap without."], "structure": {"origin_choice": 2, "cell": {"a": 10.309}, "sites": [["Mg", "16c", 0, 0, 0], ["Hg", "16d", 0.5, 0.5, 0.5], ["O", "8b", 0.375, 0.375, 0.375], ["F", "48f", 0.3207, 0.125, 0.125]], "relaxed_in": "r²SCAN", "starting_structure": "a guess, made by putting other elements into another crystal's structure, and relaxing or resizing it with learned potentials"}, "values": {"sites": {"Mg": {"Vzz_1e21_V_per_m2": 0.48, "asymmetry": 0.0, "isotope": "25Mg", "quadrupole_coupling_size_MHz": 2.32, "highest_NQR_line_MHz": 0.697}, "Hg": {"Vzz_1e21_V_per_m2": -29.1, "asymmetry": 0.0, "Vzz_axis": "along ⟨111⟩ (towards a neighbouring O)", "isotope": "201Hg", "quadrupole_coupling_size_MHz": 273, "highest_NQR_line_MHz": 136}, "O": {"Vzz_1e21_V_per_m2": 0.0}, "F": {"Vzz_1e21_V_per_m2": -1.4, "asymmetry": 0.25}}}, "ground_state": {"method": "r²SCAN", "program": "dft", "energy_above_hull_meV_per_atom": 0, "magnetic_order": "none"}, "notes_on_the_results": {"notes": ["Among the atoms of Hg, Vzz lies along 4 different directions."]}, "run_times": {"this_property": ["r²SCAN single point with electric field gradients (22 atoms, 5×5×5 k-mesh): 28 s on 4 vCPUs (Intel Xeon)."]}}